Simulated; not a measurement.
{"property": "core-level binding energies and their shifts (XPS)", "surface": "α-cristobalite SiO₂(101) with 4.9 single silanols per nm²", "species": "What this step leaves on the surface.", "step": "Hydrogen transfer between ligands, on α-cristobalite SiO₂(101) with 4.9 single silanols per nm²: first GaEt₃ binds at O–H and loses Et as C₂H₆; and in this step one grafted Et takes a hydrogen from another and leaves as C₂H₆", "equation": "O–GaEt₂* → O–Ga(CH₂CH₂)* + C₂H₆", "notation": "A star marks what is bound to the surface. The atoms before a grafted atom count the surface's hydrogens that its ligands have taken, and it may be bonded to more. Et is ethyl.", "molecules": ["GaEt₃, triethylgallium (TEGa)", "C₂H₆, ethane"], "structure_from": "r²SCAN+rVV10 in our DFT code relaxed it, after a search with a learned potential. In that functional the step's energy is +2.39 eV, where a negative one is downhill. That doesn't show that the step occurs, and the product may have lower forms.", "series": ["Core levels after a step on α-cristobalite SiO₂(101) with 4.9 single silanols per nm²: first MEt₃ binds at O–H and loses Et as C₂H₆; and in this step one grafted Et takes a hydrogen from another and leaves as C₂H₆, changing the central atom M", "Core levels after a step on α-cristobalite SiO₂(101) with 4.9 single silanols per nm²: first GaL₃ binds at O–H and loses L as HL; and in this step one grafted L takes a hydrogen from another and leaves as HL, changing the ligand L"], "slab": "The slab was cut from the bulk crystal, with two sheets of tetrahedra. Its lowest layers are held at the bulk's places, and their cut bonds are capped with H. Its top was annealed with the learned potential PET-MAD-S 1.6, and r²SCAN+rVV10 then chose among several forms. Here its cell has 64 O, 32 Si, 19 H, Ga and 2 C in all, on 1.63 nm², which makes 0.61 of the added species per nm².", "definition": "A binding energy is the energy that takes one electron out of that atom's core shell, with the other electrons relaxed and the nuclei held, as in the main line of an X-ray photoelectron spectrum (XPS). It counts from the clean face's vacuum level, with the substrate's own lines held where they are on the clean face, as spectra are aligned in practice. A measured spectrum counts from the sample's Fermi level, and so lies several eV lower, so it's the distances between the lines here, the substrate's included, that compare with one. A shift is this line less the other, so that a positive one is a higher binding energy. Its initial-state part is the change in the depth of the shell's Kohn–Sham level without a hole, and its final-state part is the rest, which is negative where the hole is better screened. Satellites, multiplets and vibrations are left out.", "method": "Plane-wave PAW DFT in VASP 6.6.1, in r²SCAN, HSE06 and PBEsol, all on that one structure, with a cutoff of 450 eV, real-space projectors, Gaussian smearing of 0.05 eV, the Γ point, and the Coulomb kernel cut off across the vacuum. The PAW files are O, Si_GW, H, Ga_d and C. Each energy is the difference of two self-consistent total energies, with and without the hole (ΔSCF). The hole is spherical and has no spin, and the rest of the core is frozen. The runs have no spin. The electron leaves the slab. Our own classical correction turns the thin slab, with a hole in every cell, into a thick solid with one hole. It treats the hole as a charge in a layered dielectric (after Komsa and Pasquarello, Phys. Rev. Lett. 110, 095505, 2013), whose permittivity is the slab's own answer to a field in r²SCAN. With a hole the bands' fillings are held, with few or no empty bands, so VASP's warnings of too few bands and of their order are expected. The energy is minimised until a step gains under 3 meV, or for at most 16 steps (twice, if those still gain over 30), in PBEsol from the ground state's orbitals, and then in each other functional from the last one's. That aims at the state which grows out of the ground state, though where the hole pulls an empty level down, electrons can drift into it. Charges are Bader's, from critic2, and count the hole's own. They're only a rough guide to a shift, since a hole makes its atom's basin swell, and the border between two atoms of one element moves easily. So a species' gain of Bader electrons overstates what the hole draws from the slab, most of all where its atom is bonded to the surface. A bond here is a distance within about 0.4 Å of the sum of two covalent radii.", "scale": "The calculation gives only differences, so each functional is made to match one measured line of each element, which no shift depends on: Ga 2p3/2 at 1116.4 eV from the Fermi level in gallium (as given by the X-Ray Data Booklet), with HSE06 made to match r²SCAN on GaMe3 gas instead; C 1s at 290.84 eV in CH4 gas (as given by Wang and Chong, 2025); O 1s at 539.9 eV in H2O gas (as given by Ozaki et al., 2016); Si 2p3/2 at 107.1 eV in SiH4 gas (our estimate from the 107.3 eV that Ozaki et al., 2016 give for Si 2p, which we take for the doublet's centre). ", "known_errors": "Our lab check was on OH, water and small molecules on oxides, half of them on TiO₂. r²SCAN missed 14 measured shifts between two lines of one element in one sample by 0.30 eV on average, or 11% of their mean size (HSE06 by 0.31 eV and PBEsol by 0.29 eV), and by 1.1 at most, and had the right sign in 14 of the 14 of 0.2 eV or more. It missed 4 distances between lines of unlike elements by 0.34 eV on average, or 0.16% (HSE06 by 0.26 eV and PBEsol by 0.53 eV), and by 0.5 at most. That met our own marks. It had no case like this one, with such a species on this sort of substrate, so these values' errors may be larger. The scale of Ga is set in a metallic crystal, and carries over to other materials less well. On such scales r²SCAN's binding energies of gases were off from measurements by -0.1 to +0.1 eV for Sn, -1.2 to -0.3 eV for Ti, -1.1 to -0.3 eV for Cr, +0.3 to +0.4 eV for Fe and +0.2 to +0.9 eV for Co (at most 0.3%), and no other element was tested. A distance between such a line and another element's has that error too, and shifts between like compounds should be surer. On the molecules by which we chose the PAW files, r²SCAN's shifts differed on average from those of all-electron PySCF, whose whole core relaxes, by 0.04 eV for Ga (2%; 4 molecules; 0.29 eV in the final-state part alone), 0.05 eV for C (1%; 10 molecules; 0.03 eV in the final-state part alone), 0.03 eV for O (2%; 8 molecules; 0.05 eV in the final-state part alone) and 0.18 eV for Si (7%; 6 molecules; 0.11 eV in the final-state part alone). In tests on a few insulators and semiconductors, a line moved by 0.03 eV on average and 0.16 at most with the holes twice as far apart, at the same coverage (21 holes, in PBEsol); by 0.03 eV on average and 0.10 at most with a thicker slab (9 holes, in PBEsol); by 0.01 eV on average and 0.08 at most with a finer k-mesh (15 holes, in PBEsol); by 0.03 eV on average and 0.13 at most with a cutoff of 600 eV and exact projectors (9 holes, in r²SCAN). Between our thin slabs of one compound, the distance of the substrate's own lines from each other varies by up to about 0.4 eV (0.7 in SrTiO₃). No shift of a surface species from a free molecule was checked against measurements, and such a one also has the error of the face's vacuum level. The lines are for this coverage, and include the field of the species in the other cells. In three PBEsol tests outside metals, a quarter of the coverage moved a line by 0.14 to 0.37 eV, or 14 to 27% of the species' change to the vacuum level. A line also depends on its structure: bonds 0.02 Å shorter moved one molecule's Hf 4f by 0.22 eV.", "substrate": {"about": "Its own lines are of a hole on one atom near the clean slab's middle, which is only 4 Å under its outermost atoms, moved by their initial-state shifts to the mean of that element's atoms there.", "binding_energy_eV": {"Si 2p3/2": {"r²SCAN": 108.64, "HSE06": 108.69, "PBEsol": 108.4}, "O 1s": {"r²SCAN": 537.97, "HSE06": 537.95, "PBEsol": 537.94}}, "electronic_permittivity_in_the_slab's_middle_in_r²SCAN": 2.2, "change_of_the_vacuum_level_from_the_clean_face's_in_r²SCAN_eV": 0.02}, "lines": [{"line": "Ga 2p3/2", "atom": "Ga1", "which_is": "Ga in C2H4Ga, bonded to 2 C, and to 2 O of the surface", "atoms_like_it_with_itself": 1, "bond_lengths_ang": {"C": [1.9, 1.97], "surface O": [1.79, 2.1]}, "height_over_the_clean_face's_outermost_heavy_atom_ang": 0.9, "binding_energy_eV": {"r²SCAN": 1123.14, "HSE06": 1123.21, "PBEsol": 1123.01}, "shifts": [{"from": "free GaEt3's Ga bonded to 3 C", "eV": {"r²SCAN": 0.38, "HSE06": 0.44, "PBEsol": 0.35}, "initial-state_part_in_r²SCAN_eV": 0.75, "final-state_part_in_r²SCAN_eV": -0.37}], "in_r²SCAN": {"bader_charge_without_and_with_the_hole_e": [1.47, 1.74], "species'_gain_of_bader_electrons_with_the_hole": 0.28, "correction_for_the_hole's_images_already_included_eV": 2.18}}, {"line": "C 1s", "atom": "C2", "which_is": "C in C2H4Ga, bonded to 2 H, C and Ga", "atoms_like_it_with_itself": 2, "bond_lengths_ang": {"H": [1.09, 1.09], "C": [1.6], "Ga": [1.97]}, "height_over_the_clean_face's_outermost_heavy_atom_ang": 2.0, "binding_energy_eV": {"r²SCAN": 288.94, "HSE06": 288.96, "PBEsol": 289.12}, "shifts": [{"from": "free GaEt3's C bonded to 2 H, C and Ga", "eV": {"r²SCAN": -0.54, "HSE06": -0.55, "PBEsol": -0.49}, "initial-state_part_in_r²SCAN_eV": 0.32, "final-state_part_in_r²SCAN_eV": -0.86}], "in_r²SCAN": {"bader_charge_without_and_with_the_hole_e": [-0.49, -1.16], "species'_gain_of_bader_electrons_with_the_hole": 0.18, "range_of_the_like_atoms'_initial-state_shifts_from_this_one_eV": [0.0, 0.14], "correction_for_the_hole's_images_already_included_eV": 2.24}}, {"line": "O 1s", "atom": "O3", "which_is": "surface O bonded to H and Si, and to Ga of the species", "atoms_like_it_with_itself": 1, "bond_lengths_ang": {"H": [0.97], "Si": [1.68], "species Ga": [2.1]}, "height_over_the_clean_face's_outermost_heavy_atom_ang": 0.0, "binding_energy_eV": {"r²SCAN": 539.69, "HSE06": 539.7, "PBEsol": 539.6}, "shifts": [{"from": "the substrate's own line", "eV": {"r²SCAN": 1.71, "HSE06": 1.75, "PBEsol": 1.65}, "initial-state_part_in_r²SCAN_eV": 1.58, "final-state_part_in_r²SCAN_eV": 0.13}], "in_r²SCAN": {"bader_charge_without_and_with_the_hole_e": [-1.46, -0.91], "correction_for_the_hole's_images_already_included_eV": 2.07}}, {"line": "O 1s", "atom": "O4", "which_is": "surface O bonded to Si, and to Ga of the species", "atoms_like_it_with_itself": 1, "bond_lengths_ang": {"Si": [1.59], "species Ga": [1.79]}, "height_over_the_clean_face's_outermost_heavy_atom_ang": -0.3, "binding_energy_eV": {"r²SCAN": 536.8, "HSE06": 536.79, "PBEsol": 536.86}, "shifts": [{"from": "the substrate's own line", "eV": {"r²SCAN": -1.17, "HSE06": -1.16, "PBEsol": -1.08}, "initial-state_part_in_r²SCAN_eV": -0.69, "final-state_part_in_r²SCAN_eV": -0.48}], "in_r²SCAN": {"bader_charge_without_and_with_the_hole_e": [-1.47, -0.84], "correction_for_the_hole's_images_already_included_eV": 2.06}}], "agreement_of_the_functionals": {"shifts_whose_sign_they_agree_on": 4, "shifts_whose_sign_they_disagree_on": 0, "their_mean_span": "0.09 eV, or 9% of the shifts' mean size"}, "clean_face's_top_atoms'_binding_energies_in_r²SCAN_eV": ["O bonded to H and Si, 0.3 Å deep: 538.52", "O bonded to 2 Si, 1.3 Å deep: 538.13", "O bonded to 2 Si, 1.9 Å deep: 538.04", "O bonded to 2 Si, 2.9 Å deep: 537.98"], "structure": {"about": "In Å, with z along the outward normal. The atoms with lines are numbered, and the rest of the species and the slab's nearest atoms follow.", "cell_ang": [[12.857, 0.0, 0.0], [-2.052, 12.692, 0.0], [0.0, 0.0, 22.0]], "atoms": ["Ga1 0.00 0.00 0.00", "C2 0.17 1.60 1.12", "O3 1.87 -0.26 -0.93", "O4 -1.24 -0.56 -1.17", "C 0.38 0.20 1.85", "H -0.64 2.19 1.56", "H 1.08 2.20 1.07", "H 1.37 0.02 2.25", "H -0.39 -0.05 2.58", "H 2.21 -1.16 -0.78", "Si -1.47 -1.16 -2.62", "Si 2.30 0.49 -2.36", "H -1.07 2.42 -0.37", "O 0.99 1.36 -2.67", "O -0.98 -0.08 -3.75", "O 2.54 -0.67 -3.44", "O -0.63 -2.53 -2.82", "O -3.01 -1.57 -2.91", "O 3.59 1.44 -2.19", "O -1.74 2.98 -0.83", "Si -0.21 1.33 -3.77", "O 2.47 -3.58 -1.22"]}, "run_times": ["the ground state of a slab in VASP, in PBEsol and then r²SCAN and then HSE06, with its answer to a field (118 atoms): 1,128 s on 16 vCPUs (Intel Xeon).", "a core hole of a slab in VASP, in PBEsol and then r²SCAN and then HSE06, 4 runs (118 atoms): 532 to 1,152 s each on 16 vCPUs (AMD EPYC, Intel Xeon)."]}